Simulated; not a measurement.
{"material": "W(110) on Hf-ended SrHfO₃(101) (orthorhombic perovskite structure)", "family": "metal films on oxides and halides", "design": {"metal": "W(110)", "substrate": "SrHfO3(101):Hf"}, "interface": "W(110) on Hf-ended SrHfO₃(101) (orthorhombic perovskite structure)", "metal_structure": "bcc", "model": "A clean film on a clean face, at 0 K. It is strained to a common cell with at least six of its atoms to a layer, and never to a smaller one or a multiple of that, even where the two lattices match, so it usually meets the face at many different sites. The work of adhesion is the work to part them, or twice the metal's surface energy if that is less. The contact angle follows from it by the Young–Dupré equation.", "method": "r²SCAN+rVV10 with PAW at 450 eV, in the DFT code. The learned potential PET-MAD searched for the face's reconstruction and the film's placing, and DFT relaxed the lowest that it found, with the ceramic's lower half held and the film's outer layers rigid. There is no dipole correction. Each material's crystal and surface energy, and an insulator's band edges, were calculated once beforehand, and aren't among this design's timed runs.", "check_against_measurements": {"summary": "The work of adhesion was compared with published wetting, mostly read at second hand (Harding 1970, Ogino 1973, Li 1992, Gladkikh 2015, and others). Nearly all is of liquid drops, whose works were divided by 0.78, the median ratio of the liquids' measured tensions to the calculated surface energies. On 46 pairs, changes were 0.73 J/m² off, against 0.84 for predicting none, but changes of substrate alone were no better than predicting none, and Fe, Co and Ni on silica came out about 1 J/m² too low. So the least change is supported only for a change of metal. A single contact angle, fitted to all pairs, does better, at 0.60. Pairs that reacted in the laboratory were left out, though some are allowed here, such as Ti on MgO. The angle was not scored, and the height and the barrier are unchecked. Three pairs that were found later, on Y₂O₃ and BaTiO₃, were missed by 0.4 to 0.6 J/m², and leave those figures nearly as they are. Only 16 of the listed crystals were compared, so the rest are unchecked, as are films of Sb, Bi and compounds.", "properties": {"work of adhesion": {"bar": "missed, with an error in a change of 0.73 J/m² where at most 0.45 was allowed, and 73% of signs right where 80% were needed", "least_change_taken_as_resolved": "0.8 J/m²"}}, "failed": {"a work of adhesion's change between two substrates": "an error in a change of 0.68 J/m², against a bar of 0.45 and 0.60 for predicting no change"}}, "warnings": ["This face's ending names its highest atoms, or an ionic crystal's highest cation, which needn't make up its whole outer plane."], "work_of_adhesion_J_per_m2": 1.93, "work_to_part_J_per_m2": 1.93, "work_to_part_before_sides_relax_J_per_m2": 3.11, "work_to_part_by_PET_MAD_J_per_m2": 1.28, "contact_angle_degrees": 120, "metal_surface_energy_J_per_m2": 3.91, "ceramic_surface_energy_mean_of_both_faces_J_per_m2": 1.5, "first_layer_above_highest_ceramic_atom_angstrom": 1.79, "first_layer_to_nearest_ceramic_atom": {"W–O": {"least_angstrom": 2.06, "mean_angstrom": 2.61}, "W–Hf": {"least_angstrom": 2.75, "mean_angstrom": 3.09}, "W–Sr": {"least_angstrom": 4.48, "mean_angstrom": 4.81}}, "in_the_top_angstrom_of_a_cell_of_the_bare_face": "8 O and 4 Hf", "area_angstrom2": 66.4, "film_principal_strains": [0.0511, -0.0069], "angle_as_laid_between_film_shortest_in_plane_bond_and_face_shortest_repeat_degrees": 0.0, "k_mesh": [3, 3, 1], "electron_barrier_with_HSE06_edges_eV": 1.99, "ceramic_HSE06_gap_on_its_mesh_eV": 5.88, "barrier_range_over_the_middle_atoms_eV": 0.29, "barrier_definition": "The bulk's HSE06 conduction edge, lined up on the electrostatic potential at the slab's middle atoms, less the slab's r²SCAN+rVV10 Fermi level. The range is the span of those atoms' line-ups. That span is between single sites of a thin, relaxed slab, and isn't the mean's error. In 173 test designs the innermost atoms alone moved the mean by at most about 0.25 eV.", "bulk_HSE06_and_r2SCAN_edges_seconds_on_16_CPUs": 79, "crystals": ["SrHfO₃ is indexed in Pnma, with a = 5.781 Å, b = 8.139 Å, c = 5.754 Å, as DFT relaxed it. It started from the Materials Project's entry mp-3378, which PET-MAD relaxed first."], "structure_relaxed_by_PET_MAD": {"cell_angstrom": [[0.0, -8.139, 0.0], [8.156, 0.0, 0.0], [0.0, 0.0, 30.376]], "elements": ["O", "O", "O", "O", "Hf", "Hf", "Hf", "Hf", "O", "O", "O", "O", "Sr", "Sr", "O", "O", "O", "O", "Sr", "Sr", "O", "O", "O", "O", "Hf", "Hf", "Hf", "Hf", "O", "O", "O", "O", "Sr", "Sr", "O", "O", "O", "O", "Sr", "Sr", "O", "O", "O", "O", "Hf", "Hf", "Hf", "Hf", "O", "O", "O", "O", "Sr", "Sr", "O", "O", "O", "O", "Sr", "Sr", "W", "W", "W", "W", "W", "W", "W", "W", "W", "W", "W", "W", "W", "W", "W", "W", "W", "W", "W", "W", "W", "W", "W", "W", "W", "W", "W", "W", "W", "W", "W", "W", "W", "W", "W", "W"], "positions_angstrom": [[2.475, -2.006, 16.002], [4.003, -4.575, 16.027], [4.21, -7.631, 16.027], [6.664, -6.119, 16.44], [1.976, 0.066, 15.695], [6.226, -8.219, 15.717], [6.162, -4.047, 15.736], [1.953, -4.077, 15.649], [5.656, -2.059, 15.804], [0.035, -0.239, 15.137], [-0.038, -3.829, 15.173], [1.822, -6.092, 15.142], [3.983, -6.128, 13.82], [-0.117, -6.108, 13.683], [2.36, -3.72, 13.667], [2.43, -0.286, 13.685], [5.861, -7.849, 13.732], [5.802, -4.4, 13.746], [0.232, -2.034, 13.461], [4.174, -2.03, 13.614], [6.325, -2.041, 12.051], [0.036, -4.308, 11.891], [0.048, -7.907, 11.889], [2.38, -6.099, 11.859], [6.158, -0.017, 11.62], [2.101, 0.008, 11.614], [2.093, -4.073, 11.606], [6.149, -4.061, 11.622], [1.791, -2.029, 11.388], [4.133, -0.264, 11.368], [4.125, -3.804, 11.37], [5.985, -6.108, 11.342], [8.139, -6.105, 9.743], [4.013, -6.105, 9.701], [6.409, -3.755, 9.592], [6.409, -0.316, 9.592], [1.866, -7.838, 9.585], [1.866, -4.372, 9.586], [4.247, -2.035, 9.549], [0.141, -2.035, 9.475], [2.399, -2.035, 7.832], [4.136, -4.447, 7.738], [4.136, -7.763, 7.739], [6.572, -6.105, 7.79], [2.1, -8.119, 7.498], [2.1, -4.092, 7.498], [6.171, -0.013, 7.513], [6.171, -4.058, 7.513], [5.749, -2.035, 7.35], [0.062, -0.373, 7.348], [0.062, -3.698, 7.348], [1.788, -6.105, 7.154], [4.154, -6.105, 5.717], [7.92, -6.105, 5.688], [2.281, -3.724, 5.5], [2.281, -0.348, 5.5], [6.045, -7.808, 5.519], [6.045, -4.402, 5.519], [0.37, -2.035, 5.574], [4.061, -2.036, 5.59], [2.644, -10.177, 18.072], [1.773, -7.445, 18.466], [0.942, -12.903, 18.398], [5.487, -10.175, 18.15], [4.35, -7.502, 18.06], [3.693, -12.856, 18.079], [-0.027, -10.169, 18.318], [7.291, -7.382, 18.268], [6.363, -12.996, 18.375], [1.838, -11.555, 20.417], [0.884, -8.87, 20.461], [-0.02, -6.12, 20.5], [4.525, -11.511, 20.376], [3.628, -8.853, 20.404], [2.743, -6.099, 20.477], [7.233, -11.512, 20.439], [6.292, -8.806, 20.391], [5.405, -6.131, 20.434], [2.707, -10.186, 22.641], [1.801, -7.473, 22.641], [0.895, -12.899, 22.641], [5.426, -10.186, 22.641], [4.52, -7.473, 22.641], [3.613, -12.899, 22.641], [-0.012, -10.186, 22.641], [7.238, -7.473, 22.641], [6.332, -12.899, 22.641], [1.801, -11.542, 24.876], [0.894, -8.83, 24.876], [-0.012, -6.116, 24.876], [4.52, -11.542, 24.876], [3.613, -8.83, 24.876], [2.707, -6.116, 24.876], [7.238, -11.542, 24.876], [6.332, -8.83, 24.876], [5.426, -6.116, 24.876]]}, "structure_relaxed_by_DFT": {"cell_angstrom": [[0.0, -8.139, 0.0], [8.156, 0.0, 0.0], [0.0, 0.0, 30.376]], "elements": ["O", "O", "O", "O", "Hf", "Hf", "Hf", "Hf", "O", "O", "O", "O", "Sr", "Sr", "O", "O", "O", "O", "Sr", "Sr", "O", "O", "O", "O", "Hf", "Hf", "Hf", "Hf", "O", "O", "O", "O", "Sr", "Sr", "O", "O", "O", "O", "Sr", "Sr", "O", "O", "O", "O", "Hf", "Hf", "Hf", "Hf", "O", "O", "O", "O", "Sr", "Sr", "O", "O", "O", "O", "Sr", "Sr", "W", "W", "W", "W", "W", "W", "W", "W", "W", "W", "W", "W", "W", "W", "W", "W", "W", "W", "W", "W", "W", "W", "W", "W", "W", "W", "W", "W", "W", "W", "W", "W", "W", "W", "W", "W"], "positions_angstrom": [[2.462, -2.009, 15.984], [4.003, -4.568, 15.975], [4.216, -7.634, 15.98], [6.626, -6.123, 16.412], [2.0, 0.096, 15.659], [6.224, -8.219, 15.698], [6.146, -4.059, 15.715], [1.96, -4.108, 15.596], [5.688, -2.062, 15.762], [0.042, -0.216, 15.117], [-0.036, -3.876, 15.157], [1.855, -6.096, 15.028], [4.007, -6.136, 13.783], [-0.144, -6.117, 13.677], [2.381, -3.679, 13.639], [2.448, -0.329, 13.659], [5.864, -7.853, 13.711], [5.794, -4.39, 13.724], [0.253, -2.033, 13.471], [4.197, -2.031, 13.613], [6.349, -2.042, 12.04], [0.044, -4.314, 11.883], [0.055, -7.904, 11.876], [2.391, -6.101, 11.843], [6.165, -0.02, 11.616], [2.108, 0.003, 11.612], [2.099, -4.071, 11.601], [6.156, -4.06, 11.619], [1.794, -2.032, 11.36], [4.142, -0.262, 11.349], [4.133, -3.807, 11.35], [5.99, -6.109, 11.345], [8.139, -6.105, 9.743], [4.013, -6.105, 9.701], [6.409, -3.755, 9.592], [6.409, -0.316, 9.592], [1.866, -7.838, 9.585], [1.866, -4.372, 9.586], [4.247, -2.035, 9.549], [0.141, -2.035, 9.475], [2.399, -2.035, 7.832], [4.136, -4.447, 7.738], [4.136, -7.763, 7.739], [6.572, -6.105, 7.79], [2.1, -8.119, 7.498], [2.1, -4.092, 7.498], [6.171, -0.013, 7.513], [6.171, -4.058, 7.513], [5.749, -2.035, 7.35], [0.062, -0.373, 7.348], [0.062, -3.698, 7.348], [1.788, -6.105, 7.154], [4.154, -6.105, 5.717], [7.92, -6.105, 5.688], [2.281, -3.724, 5.5], [2.281, -0.348, 5.5], [6.045, -7.808, 5.519], [6.045, -4.402, 5.519], [0.37, -2.035, 5.574], [4.061, -2.036, 5.59], [2.655, -10.194, 18.032], [1.774, -7.428, 18.405], [0.919, -12.896, 18.32], [5.446, -10.168, 18.126], [4.352, -7.492, 18.044], [3.653, -12.878, 18.042], [-0.022, -10.176, 18.293], [7.283, -7.36, 18.219], [6.354, -12.966, 18.35], [1.826, -11.562, 20.358], [0.872, -8.861, 20.39], [-0.032, -6.11, 20.427], [4.516, -11.523, 20.32], [3.608, -8.849, 20.353], [2.728, -6.096, 20.417], [7.231, -11.502, 20.394], [6.287, -8.793, 20.336], [5.394, -6.132, 20.378], [2.701, -10.181, 22.579], [1.795, -7.468, 22.579], [0.888, -12.894, 22.579], [5.42, -10.181, 22.579], [4.513, -7.468, 22.579], [3.607, -12.894, 22.579], [-0.018, -10.181, 22.579], [7.232, -7.468, 22.579], [6.326, -12.894, 22.579], [1.795, -11.538, 24.814], [0.888, -8.825, 24.814], [-0.018, -6.112, 24.814], [4.513, -11.538, 24.814], [3.607, -8.825, 24.814], [2.701, -6.112, 24.814], [7.232, -11.538, 24.814], [6.326, -8.825, 24.814], [5.42, -6.112, 24.814]]}, "notes_on_the_results": {"warnings": ["The ceramic's highest atom, from which the height is taken, is one O that stands 0.37 Å higher than the top of the bare face. It needn't have risen alone."]}, "run_times": ["search of a film's placings with PET-MAD (96 atoms): 54 s on 16 vCPUs (Intel Xeon).", "r²SCAN+rVV10 relaxation of a slab, 5 runs (36 to 96 atoms): 15 to 303 s each on 16 vCPUs (AMD EPYC).", "r²SCAN+rVV10 levels of a slab (96 atoms): 110 s on 16 vCPUs (Intel Xeon)."]}